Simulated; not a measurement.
{"film": "amorphous In–Zn oxide (In:Zn = 1:3)", "defect": "one F in place of an O", "series": "F atoms in place of O in amorphous In–Zn oxide (In:Zn = 1:3), from site to site", "method": "Plane-wave PAW DFT in our DFT code, at the one k-point (¼, ¼, ¼) and at the film's own fixed lattice. r²SCAN found the structures, with the middle of a smooth cutoff at 330 eV in the searches and then at 540 eV. HSE06, DD-PBE0 and HISS are single points at those structures, at 510 eV. DD-PBE0 has 1/ε∞ = 0.252 of exact exchange, by the film's calculated ε∞, and HISS is a double range-separated hybrid. An even number of electrons was relaxed without spin, and then tested for a lower magnetic state in r²SCAN, but not in the hybrids. \"HSE06, relaxed\" is no single point, but has each structure converged again in HSE06. At each charge DFT relaxed starting structures about the site. Where a first round of those gave a form of the wanted sort, with an even number of electrons, a learned potential proposed more. The lowest form of that sort was taken, which needn't be the lowest in the cell. Where hops were searched, it then settled, step by step, into any lower minimum that it reaches with its charge kept, either over less than 0.2 eV or, if that minimum is no hop away, by a way no higher than its lowest hop. The film wasn't annealed about it. At +1 it's the ion F⁻ at the chosen O's site, or within 2.5 Å of it. At −1, r²SCAN searched for a form that traps two further electrons on metals, of which one lies within 4.2 Å of that site or of the ion. Where there is none, or the level (+1/−1) lies over the conduction edge, it's a shallow donor as far as this search shows, and any such trap is at most metastable. Its starts had the ion at or beside its site, so that form and level are for an ion that has had no time to diffuse away. Parting into a neutral vacancy and a distant ion is often lower, and is estimated apart, where both were calculated. That adds the vacancy's formation energy to that of the added ion that is its cell's lowest in r²SCAN, with no interaction or barrier. Charge 0 wasn't searched, since all three traps of one electron that we tested gave it to the band in a larger cell. A formation energy has the Fermi level at the same method's conduction edge, counts F from ½F₂ and O from ½O₂ at rest, and has Kumagai and Oba's correction for a charge's images. A level (q/q′) is the Fermi level at which those charges' lowest forms tie. Unless they say otherwise, levels are counted from the same method's conduction edge in the perfect cell, with its atoms at rest, so a positive one is in the band. The valence edge is that cell's highest filled level, and a level under it means that the holes would rather be in the band. Two charges' forms may lie at different places, and what is calculated from both then includes the energy of that move. The edges are from a 2×2×2 mesh through Γ. Electrons that spread over more than a quarter of the atoms are the band's, and give no value. Atoms' charges and spins, lengths and harmonic wavenumbers are r²SCAN's, the last with all but the defect's own atoms held. A free energy adds the ideal gases, those atoms' modes and an O₂'s spin states, less the chosen O's three modes for each O of the film that those atoms include or replace, and no other change in the film's vibrations or edges. To see whether the glass itself had relaxed, each of r²SCAN's forms was undone and relaxed, which can miss a gain. A form one hop away wasn't, and may include one. It's the end of a hop that was recorded, and others may end lower. In, Ga and Zn count as bonded to O, F or N within 2.65, 2.35 and 2.5 Å, and to Cl within 0.35 more. Two anions are bonded within 2.1 Å, or 2.3 with Cl. A metal's count of O leaves out an added O₂. Its bond to O is broken or made if it passes that length by 0.15 Å on both sides. Coordinates are in Å from the middle of the defect's anions, or from the O that has most of a lone hole, as are a form's distances to the chosen site and to other forms. The film's change leaves out any atom that is added or taken out, with its bonds.", "film's_making": "The film is modelled by 7 cubic, periodic and stoichiometric cells of 153 atoms, with no surface and no hydrogen of their own. A learned potential cooled each from a melt, at 30 K/ps from 1,900 to 700 K, at no pressure. Most compositions were cooled more slowly, but those like this one then tend to crystallise. 3 more of this film's cells were dropped for beginning to crystallise. r²SCAN relaxed the cells to zero pressure, though a cube keeps a shear stress of about 1 GPa, and aged them: it put a vacancy (neutral, and +2) or a proton at each O, or a hydride beside each metal atom, relaxed, undid that and relaxed again, and kept any form that was over 0.04 eV lower with no O–O or metal–metal bond. A wider search can still find lower ones. A sputtered or ALD film isn't made so, and its structure may differ.", "known_errors": "At 30 sites of ten such defects in three compositions, r²SCAN's search was repeated with up to twice the starts and other random shakes. Of their 55 forms, 51 kept their energy within 0.05 eV. The other four differed by 0.3 to 0.5 eV (20 to 35% of r²SCAN's mean gap), two each way, so a search can miss a lower form. The two that fell were among the five traps beside F or Cl, so the level (+1/−1) may well be too high, there by 0.15 eV. In cells four times as large, relaxed again in r²SCAN at the lower cutoff and with no new search, 55 formation energies moved by 0.13 eV, and 39 levels by 0.12 (root mean squares; both about 9% of that gap). Those of charged added O, of two holes and of two trapped electrons moved by up to 0.5. At the same structures, 16 r²SCAN levels differed in VASP by 0.04 eV, and 47 formation energies by 0.08 (root mean squares; 3 and 6% of that gap). From each method's conduction edge, 27 two-electron levels of added O, and of N, F or Cl in an O's place, lay on average 0.60 eV higher in r²SCAN than in the RPA with G₀W₀'s edge, and 0.42 higher in HSE06 (20 and 14% of G₀W₀'s gap). DD-PBE0's and HISS's differed from the RPA's by 2 and 4% of it (root mean squares).", "lab_check": "No energy or level of this defect in an amorphous film was compared with a measurement, so those and their trends with composition are unchecked. In crystals, the enthalpies of making ZnF₂ and GaF₃ from their metals' oxides and F₂, with O₂ given off, were compared with measured ones, at 298 K and with r²SCAN's harmonic modes. HSE06's were 2.5% off (0.05 eV for each F; a root mean square), within our bar of 0.2 eV, r²SCAN's and DD-PBE0's 3%, and HISS's 6%. In crystalline In₂O₃ and ZnO, r²SCAN's search found no form that traps further electrons. That agrees with measured films of In₂O₃ and (Mg,Zn)O, in which F is a shallow donor, though most of their F gives no carrier. HSE06's gap of amorphous InGaZnO₄ is 21% under measured ones, and DD-PBE0's and HISS's are 8 to 9% over.", "cell": {"atoms": "In18 Zn54 O81", "side_Å": 12.27, "film's_density_g/cm³": 6.03}, "site": "cell 2, site 130 (InZn3), an O that was chosen at random, apart from its cell's others", "that_O_in_the_perfect_film": {"its_metals_(and_how_many_O_each_has)": "Zn at 1.95 Å (5 O), Zn at 2.00 Å (5 O), Zn at 2.03 Å (4 O), In at 2.05 Å (5 O)", "Bader_charge_e": -1.26, "electron's_potential_energy_over_the_mean_at_O_eV": -0.43, "atoms_within_3.5_Å_of_it_xyz": "O 0.00 0.00 0.00; Zn 0.08 0.60 1.86; Zn -1.81 0.36 -0.78; Zn -0.31 -2.00 0.08; In 1.70 0.34 -1.10; O -2.01 -1.66 -0.99; O -2.33 0.54 1.60; O 0.93 -1.53 -2.39; O -0.80 -2.07 2.01; O -0.40 2.59 1.55; O 2.08 0.04 2.25; O -1.22 0.59 -2.79; Zn -0.99 -1.57 -2.71; O 3.12 -1.05 -0.53; O 2.87 1.97 -0.28; Zn 2.85 -1.54 1.31"}, "cell's_gap_eV": {"r²SCAN": 0.87, "HSE06": 1.97, "DD-PBE0": 2.68, "HISS": 2.86, "HSE06, relaxed": 2.02}, "calculated_static_permittivity_in_the_correction": 13.3, "charges": [{"charge": "+1", "starting_structures": "26", "it_is": "a fluoride ion", "its_anions": [{"atom": "F", "its_metals_(and_how_many_O_each_has)": "Zn at 2.01 Å (3 O), In at 2.13 Å (4 O), Zn at 2.17 Å (5 O)", "Bader_charge_e": -0.79}], "from_the_chosen_site_Å": 0.61, "film's_change": {"furthest_move": "Zn by 1.12 Å", "move_over_0.5_Å": "3 Zn, 3 O and 1 In", "bonds_broken": "3 In–O and 4 Zn–O", "bonds_made": "1 In–O and 5 Zn–O"}, "atoms_within_3.5_Å_xyz": "F 0.00 0.00 0.00; Zn -1.86 -0.26 -0.72; In 2.08 -0.03 -0.42; Zn 0.05 -0.25 2.15; O -0.31 2.00 1.87; Zn 0.77 -2.73 -0.09; O 2.17 -0.40 1.81; O -2.11 -0.11 1.93; O -1.25 0.04 -2.58; O -0.13 -2.45 1.68; In -0.29 3.10 0.11; O -2.13 -2.22 -0.59; O 0.59 2.58 -1.75; O 0.69 -2.30 -2.09; O 2.12 0.18 -2.51; O 2.65 -2.03 -0.34", "its_own_atoms'_wavenumbers_cm⁻¹": [420, 279, 151], "formation_energy_eV": {"r²SCAN": -1.3, "HSE06": -1.17, "DD-PBE0": -0.86, "HISS": -0.9, "HSE06, relaxed": -1.13}, "of_which_the_images'_correction_in_r²SCAN_eV": 0.1, "to_add_for_a_free_energy_eV": {"against": "1 bar of F₂ and 0.2 bar of O₂"}}, {"charge": "−1", "starting_structures": "42, of which 32 shared their charge with a band, or had no bond to hold it", "it_is": "a fluoride ion, with two electrons trapped near it", "its_anions": [{"atom": "F", "its_metals_(and_how_many_O_each_has)": "In at 2.10 Å (4 O), Zn at 2.30 Å (4 O), Zn at 2.33 Å (4 O), Zn at 2.34 Å (4 O)", "Bader_charge_e": -0.8}], "trapped_electrons": {"of_the_highest_filled_level": "In with 3 O has 15% (and gains 0.63 e), Zn with 3 O has 10% (and gains 0.35 e), Zn with 3 O has 8% (and gains 0.25 e)", "closest_of_those_metals": "Zn–Zn at 2.48 Å, against 5.90 in the perfect film"}, "from_the_chosen_site_Å": 0.56, "film's_change": {"furthest_move": "Zn by 4.08 Å", "move_over_0.5_Å": "11 Zn, 9 O and 1 In", "bonds_broken": "4 In–O and 14 Zn–O", "bonds_made": "1 In–O and 12 Zn–O"}, "atoms_within_3.5_Å_xyz": "F 0.00 0.00 0.00; In 2.06 0.39 -0.19; Zn -1.95 1.19 -0.28; Zn 0.14 0.16 2.32; Zn 0.65 -2.24 0.01; O -0.02 -1.92 1.89; O -1.52 0.62 -2.17; O -2.30 0.32 1.42; Zn -1.92 -1.53 1.28; O 0.11 2.06 1.89; Zn -1.40 -1.36 -2.08; O 0.37 -2.04 -1.99; O 2.21 -0.08 2.02; O 2.52 -1.65 -0.18; O 1.90 0.51 -2.31; O -2.22 -2.27 -0.49; O 0.42 2.90 -1.45", "its_own_atoms'_wavenumbers_cm⁻¹": [390, 244, 203], "trapped_electrons'_Kohn–Sham_level_from_the_conduction_edge_eV": {"r²SCAN": -0.15, "HSE06": -0.8, "DD-PBE0": -1.47, "HISS": -1.37, "HSE06, relaxed": -0.88}, "formation_energy_eV": {"r²SCAN": 2.19, "HSE06": 2.05, "DD-PBE0": 1.74, "HISS": 1.69, "HSE06, relaxed": 2.02}, "of_which_the_images'_correction_in_r²SCAN_eV": 0.09, "to_add_for_a_free_energy_eV": {"against": "1 bar of F₂ and 0.2 bar of O₂"}}], "between_the_charges'_forms_in_r²SCAN_Å": {"+1 and −1": 0.5}, "levels_from_the_conduction_edge_eV": {"(+1/−1)": {"r²SCAN": 1.74, "HSE06": 1.61, "DD-PBE0": 1.3, "HISS": 1.3, "HSE06, relaxed": 1.58}}, "stablest_of_these_charges_at_the_conduction_edge,_before_any_hop": {"r²SCAN": "+1", "HSE06": "+1", "DD-PBE0": "+1", "HISS": "+1", "HSE06, relaxed": "+1"}, "those_methods_agree_on_it": true, "formation_energy_of_this_site's_bare_vacancy,_before_any_settling_elsewhere,_by_charge_eV": {"+2": {"r²SCAN": 3.33, "HSE06": 3.54, "DD-PBE0": 4.17, "HISS": 4.52, "HSE06, relaxed": 3.58}, "0": {"r²SCAN": 3.35, "HSE06": 3.09, "DD-PBE0": 3.12, "HISS": 3.6, "HSE06, relaxed": 3.1}}, "energy_of_filling_it_from_½F₂,_with_electrons_at_the_conduction_edge_eV": {"from charge 0 to +1": {"r²SCAN": -4.64, "HSE06": -4.26, "DD-PBE0": -3.98, "HISS": -4.51, "HSE06, relaxed": -4.23}, "from charge +2 to +1": {"r²SCAN": -4.63, "HSE06": -4.7, "DD-PBE0": -5.03, "HISS": -5.42, "HSE06, relaxed": -4.72}}, "if_it_parts_into_that_vacancy_and_a_distant_ion": {"added_ions_compared_in_this_cell": 2, "formation_energy_of_the_lowest_at_−1_eV": {"r²SCAN": -3.09, "HSE06": -3.11, "DD-PBE0": -3.44, "HISS": -3.95, "HSE06, relaxed": -3.13}, "its_sum_with_the_neutral_vacancy's_eV": {"r²SCAN": 0.26, "HSE06": -0.01, "DD-PBE0": -0.32, "HISS": -0.35, "HSE06, relaxed": -0.03}, "that_sum_over_the_searched_form_at_−1_eV": {"r²SCAN": -1.93, "HSE06": -2.06, "DD-PBE0": -2.06, "HISS": -2.04, "HSE06, relaxed": -2.05}, "level_(+1/−1)_with_that_sum,_from_the_conduction_edge_eV": {"r²SCAN": 0.78, "HSE06": 0.58, "DD-PBE0": 0.27, "HISS": 0.28, "HSE06, relaxed": 0.55}}, "notes": ["At charge +1, this is the form into which it settled while its hops were searched, 0.29 eV under the first search's lowest in r²SCAN. ", "At charge +1, the film doesn't go back once the defect is undone, but in r²SCAN stays 0.06 eV over where it began.", "At charge −1, in r²SCAN, the highest filled level lies over the conduction edge or within 0.3 eV of it, so in a larger cell the band may take its electrons.", "At charge −1, the film doesn't go back once the defect is undone, but in r²SCAN stays 1.41 eV over where it began.", "In r²SCAN, HSE06, DD-PBE0, HISS and relaxed HSE06 it's a shallow donor here, unless the ion can leave its site behind, and this form at −1 is at most metastable."], "note_on_the_runs": "A run of rough relaxations has up to four, with the time of all and the steps of the longest.", "run_times": ["rough r²SCAN relaxations of a search, in our DFT code, 42 runs (153 atoms): 60 to 1,529 s each on 4 vCPUs (AMD EPYC, Intel Xeon).", "relaxations with a learned potential, and not DFT (153 atoms): 9 s on one shared H100.", "r²SCAN relaxation and single point, in our DFT code, 6 runs (153 atoms): 137 to 510 s each on 8 vCPUs (AMD EPYC, Intel Xeon).", "single points in HSE06, DD-PBE0, HISS, with the search for lower states, in our DFT code, 3 runs (153 atoms): 36 to 51 s each on one H100.", "HSE06 relaxation and single point, in our DFT code, 3 runs (153 atoms): 20 to 39 s each on one H100.", "r²SCAN force constants by finite differences, in our DFT code, 4 runs (153 atoms): 151 to 697 s each on 8 vCPUs (AMD EPYC, Intel Xeon).", "the molecule F₂ in each method, with its modes, in our DFT code (2 atoms): 129 s on 8 vCPUs (AMD EPYC).", "the molecule O₂ in each method, in our DFT code (2 atoms): 72 s on one H200.", "rough r²SCAN relaxations of a search, in our DFT code (153 atoms): 42 s on 8 vCPUs (AMD EPYC).", "r²SCAN relaxation and single point, in our DFT code (153 atoms): 11 s on one H200.", "single points in HSE06, DD-PBE0, HISS, with the search for lower states, in our DFT code (153 atoms): 33 s on one H200.", "HSE06 relaxation and single point, in our DFT code (153 atoms): 19 s on one H200.", "single points in r²SCAN, HSE06, DD-PBE0, HISS, with the search for lower states, in our DFT code (153 atoms): 89 s on one H200.", "single points in HSE06, with the search for lower states, in our DFT code (153 atoms): 28 s on one H200."]}